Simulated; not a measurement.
{"material": "amorphous SiO₂/largely crystalline HfO₂ with an oxide layer of 50% Pr and 50% W", "family": "dipole layers between amorphous silica and largely crystalline hafnia", "design": {"dopant": "Pr", "codopant": "W", "share": 50}, "added_cations_1e14_per_cm2": {"Pr": 3.63, "W": 3.63}, "method": "Learned potentials made this structure. NEP89 quenched the two films, and PET-MAD relaxed them, and then, with every mass set to 25 u, melted the middle of the stack at 5000 K, held it at 3200 K for 4.5 ps, cooled it to 1400 K in 9 ps and then to 100 K, and relaxed it. r²SCAN in our DFT code at 500 eV (PAW, Γ point, dipole correction) then relaxed it for up to 12 steps, towards 0.12 eV/Å. Atoms tagged 0 stayed where the potentials put them, and those tagged 2 moved as one body. The undoped stacks' and crystalline oxides' values were calculated beforehand in our DFT code, with the same PAW files. A threshold shift is the vacuum step of a blank, which is the same stack with a layer of HfO₂, less this stack's. The learned potential is poor for open 4f shells, so it melted La in place of Pr, and only the DFT relaxation tells the two apart. There Pr is trivalent, with its 4f electrons held in the core, so their levels are left out of the gap.", "check_against_measurements": "This method missed its check: for six elements, differences between mean shifts were 0.32 V off, where 0.25 was allowed and predicting no change gives 0.44. That supports a large change's direction, and not its size. The other quantities are unchecked. No measured shift was compared for Pr. No measured shift was compared for W.", "limits": "There is no silicon channel, gate metal or fixed charge, and the layer was put at the interface by hand. The potentials have no explicit long-range electrostatics. PET-MAD's energies favour large dipoles more than r²SCAN's do, so it probably exaggerates differences between layers. The slab's free faces can set its gap. The melt's height is fixed by an assumed volume for each oxide, which the added thickness mostly repeats.", "note": "This is one small glass. Its step scatters from glass to glass by 0.6 to 1.2 V, depending on the layer, so only the mean of many is a prediction. A state's shares are as our DFT code divides it among the atoms, and another division would give other shares.", "caution": "Some of these results are doubtful; see the notes after them.", "zero_of_the_shifts": "The blank only adds HfO₂ to HfO₂, which should shift nothing, yet its vacuum step lies 0.26 ± 0.05 V from that of the stack with no layer, for an unknown cause. So the zero of these shifts is unsure by about that much, and those from the blank were mostly more negative than the measured ones.", "threshold_shift_of_all_cells_V": {"mean": -0.408, "standard_error": 0.081, "cells": 127, "mean_from_the_stack_with_no_layer": -0.145}, "r2SCAN": {"vacuum_step_hafnia_less_silica_eV": -1.807, "slab_gap_eV": 3.062, "highest_filled_state_shares": {"O": 0.95, "Si": 0.0, "Hf": 0.05, "W": 0.0, "Pr": 0.0}, "lowest_empty_state_shares": {"O": 0.41, "Si": 0.0, "Hf": 0.06, "W": 0.51, "Pr": 0.02}, "threshold_shift_V": 0.517, "largest_force_left_eV_per_angstrom": 0.103, "dopants": {"Pr": {"effective_coordination_number": 5.34, "oxygen_bond_angstrom": 2.4, "share_of_its_oxygens_on_Si": 0.25, "share_of_its_oxygens_on_Hf": 0.5}, "W": {"effective_coordination_number": 4.32, "oxygen_bond_angstrom": 1.813, "share_of_its_oxygens_on_Si": 0.06, "share_of_its_oxygens_on_Hf": 0.61}}, "Si_O_Si_bridges": 45, "oxygens_on_one_Si": 6, "O_O_bonds": 0}, "structure_from_the_learned_potentials": {"cell_angstrom": [10.5, 10.5, 30.0], "elements": "O Si O Si O O O Si Si Si Si O O O O O O O Si O O O O O O O O Si Si O O O Si Si Si Si O O O O O Si O Si Si O O Si O O O Si Si Si O O Si O O O O O O O O O O Si Si O O Si O O O Hf Hf O O O O Hf Hf O O Hf O O O Hf Hf O Hf O O O O O O Hf Hf Hf O Hf Hf O O O O O O O O O Hf Hf Hf O O O O Hf Hf O O O Hf O O Hf O Hf Hf O Hf O O O O Hf O O O O W Pr O Pr Pr O W Pr O O O O W O W O O O O O O O O O O O", "tags": "00011100100010000111001100100010110000110000111000011111110011111011111012211122112222122111112111222211121111111112222122222211112121212212222211111111111111111111111111", "positions_angstrom": [[5.39, 8.342, 5.756], [2.246, 3.444, 5.84], [2.34, 6.485, 7.824], [2.811, 8.046, 11.408], [8.846, 5.578, 10.387], [6.174, 7.374, 12.771], [1.194, 2.421, 5.122], [0.856, 8.887, 6.338], [7.536, 4.74, 10.019], [4.861, 2.137, 6.454], [2.404, 6.354, 6.195], [0.125, 1.775, 7.447], [9.407, 8.765, 12.731], [1.341, 10.381, 5.901], [5.27, 7.155, 8.072], [6.27, 3.005, 6.466], [5.158, 4.375, 8.315], [3.707, 3.559, 10.284], [1.341, 1.556, 11.398], [3.816, 6.758, 11.787], [3.773, 2.955, 5.547], [7.704, 4.504, 8.35], [6.897, 1.463, 12.457], [2.714, 4.21, 12.598], [3.962, 6.274, 5.826], [1.108, 8.76, 7.936], [2.675, 8.08, 9.808], [6.443, 4.4, 7.319], [5.823, 9.786, 6.37], [7.312, 9.922, 5.781], [9.854, 9.236, 10.179], [1.628, 7.661, 5.6], [3.622, 3.125, 11.859], [7.119, 1.816, 10.873], [0.986, 2.712, 8.427], [5.941, 8.342, 8.927], [6.418, 5.698, 6.327], [5.719, 9.681, 7.998], [7.895, 0.52, 10.289], [0.83, 4.789, 14.21], [4.353, 1.982, 8.006], [0.433, 1.247, 5.944], [5.031, 0.62, 5.896], [8.786, 10.09, 6.334], [0.036, 9.167, 11.674], [5.367, 8.159, 10.405], [3.466, 9.341, 12.067], [1.553, 7.498, 8.838], [9.752, 8.802, 6.07], [9.444, 0.815, 5.482], [1.853, 4.984, 5.505], [1.105, 4.206, 12.725], [10.392, 5.212, 10.062], [5.447, 6.869, 11.416], [0.712, 0.146, 11.832], [0.571, 2.707, 12.29], [5.851, 2.07, 13.564], [2.899, 1.669, 11.876], [0.121, 3.906, 9.075], [8.699, 10.322, 7.949], [7.548, 8.438, 9.248], [6.258, 5.603, 10.666], [5.012, 3.116, 12.651], [0.386, 6.602, 9.428], [1.352, 1.825, 9.77], [2.088, 3.343, 7.439], [0.537, 5.14, 11.538], [8.507, 9.752, 9.441], [4.736, 3.022, 9.171], [7.806, 3.29, 10.733], [5.773, 2.092, 10.017], [5.295, 6.881, 6.47], [7.459, 4.964, 13.981], [7.806, 0.468, 24.874], [7.477, 9.218, 23.06], [7.396, 3.957, 19.421], [1.91, 4.73, 15.961], [6.032, 7.744, 21.144], [10.246, 0.473, 24.823], [4.949, 9.224, 22.864], [4.781, 8.444, 16.69], [10.146, 2.119, 17.236], [1.115, 3.968, 23.349], [2.555, 3.966, 24.876], [4.996, 7.472, 24.822], [8.951, 5.718, 24.449], [5.564, 6.627, 18.698], [7.805, 3.968, 24.878], [2.228, 2.218, 23.061], [2.293, 0.272, 19.263], [7.28, 7.507, 19.554], [3.678, 0.623, 20.67], [10.093, 2.125, 20.658], [8.768, 2.561, 18.832], [2.556, 0.467, 24.875], [3.292, 1.05, 17.858], [3.537, 8.9, 19.374], [0.857, 0.282, 21.08], [7.478, 2.219, 23.062], [3.7, 5.717, 24.45], [3.701, 9.216, 24.449], [6.365, 3.969, 23.35], [6.15, 2.198, 19.044], [9.802, 5.771, 20.862], [9.97, 9.045, 20.828], [2.228, 9.218, 23.061], [3.386, 3.622, 15.564], [6.177, 0.528, 21.219], [8.611, 7.429, 21.203], [0.955, 3.913, 21.14], [2.734, 4.113, 18.175], [1.325, 9.361, 17.886], [2.345, 6.513, 16.93], [3.086, 6.19, 19.928], [7.64, 0.666, 18.863], [1.114, 0.468, 23.35], [8.951, 2.218, 24.451], [10.246, 3.973, 24.819], [10.2, 2.225, 22.865], [0.712, 7.502, 21.185], [7.806, 7.468, 24.875], [1.115, 7.468, 23.347], [8.951, 9.218, 24.45], [2.555, 7.466, 24.873], [10.199, 9.227, 22.863], [10.199, 5.727, 22.864], [5.009, 9.427, 20.75], [6.892, 8.951, 14.995], [7.587, 7.815, 17.332], [3.785, 7.238, 18.26], [2.228, 5.716, 23.061], [4.991, 2.235, 20.8], [6.365, 7.468, 23.349], [8.859, 0.466, 20.489], [6.364, 0.467, 23.349], [8.328, 5.76, 19.182], [7.478, 5.717, 23.063], [10.246, 7.473, 24.82], [0.571, 5.515, 19.285], [3.7, 2.217, 24.451], [4.95, 2.224, 22.867], [4.995, 3.972, 24.822], [4.996, 0.469, 24.821], [4.949, 5.726, 22.865], [1.048, 9.681, 16.122], [4.588, 9.214, 13.863], [6.457, 9.408, 19.107], [10.093, 6.842, 17.544], [8.303, 7.207, 13.81], [10.282, 8.51, 15.677], [7.774, 4.206, 15.581], [4.779, 2.322, 16.68], [8.966, 2.889, 15.678], [2.474, 9.301, 15.194], [6.805, 4.137, 17.178], [8.78, 5.707, 15.988], [2.266, 4.623, 19.781], [8.998, 0.417, 17.502], [6.466, 9.062, 16.714], [4.97, 0.918, 14.286], [0.705, 0.927, 15.898], [3.438, 3.492, 20.62], [6.446, 2.826, 14.878], [6.246, 3.853, 21.067], [6.417, 0.347, 17.007], [8.902, 3.891, 20.882], [0.787, 1.797, 18.997], [0.441, 3.942, 16.967], [1.233, 8.042, 11.88], [9.274, 8.438, 19.054]]}, "structure_after_r2SCAN": {"cell_angstrom": [10.5, 10.5, 30.0], "elements": "O Si O Si O O O Si Si Si Si O O O O O O O Si O O O O O O O O Si Si O O O Si Si Si Si O O O O O Si O Si Si O O Si O O O Si Si Si O O Si O O O O O O O O O O Si Si O O Si O O O Hf Hf O O O O Hf Hf O O Hf O O O Hf Hf O Hf O O O O O O Hf Hf Hf O Hf Hf O O O O O O O O O Hf Hf Hf O O O O Hf Hf O O O Hf O O Hf O Hf Hf O Hf O O O O Hf O O O O W Pr O Pr Pr O W Pr O O O O W O W O O O O O O O O O O O", "tags": "00011100100010000111001100100010110000110000111000011111110011111011111012211122112222122111112111222211121111111112222122222211112121212212222211111111111111111111111111", "positions_angstrom": [[5.39, 8.342, 5.756], [2.246, 3.444, 5.84], [2.34, 6.485, 7.824], [2.837, 8.032, 11.395], [8.85, 5.566, 10.404], [6.2, 7.243, 12.754], [1.194, 2.421, 5.122], [0.856, 8.887, 6.338], [7.562, 4.7, 10.014], [4.861, 2.137, 6.454], [2.404, 6.354, 6.195], [0.125, 1.775, 7.447], [9.412, 8.697, 12.676], [1.341, 10.381, 5.901], [5.27, 7.155, 8.072], [6.27, 3.005, 6.466], [5.158, 4.375, 8.315], [3.725, 3.514, 10.273], [1.336, 1.514, 11.365], [3.827, 6.719, 11.766], [3.773, 2.955, 5.547], [7.704, 4.504, 8.35], [6.931, 1.36, 12.37], [2.747, 4.162, 12.556], [3.962, 6.274, 5.826], [1.108, 8.76, 7.936], [2.691, 8.068, 9.796], [6.443, 4.4, 7.319], [5.823, 9.786, 6.37], [7.312, 9.922, 5.781], [9.884, 9.178, 10.138], [1.628, 7.661, 5.6], [3.633, 3.047, 11.832], [7.172, 1.781, 10.81], [0.986, 2.712, 8.427], [5.941, 8.342, 8.927], [6.418, 5.698, 6.327], [5.719, 9.681, 7.998], [7.946, 0.483, 10.254], [0.892, 4.714, 14.167], [4.353, 1.982, 8.006], [0.433, 1.247, 5.944], [5.031, 0.62, 5.896], [8.786, 10.09, 6.334], [0.043, 9.122, 11.642], [5.403, 8.112, 10.415], [3.521, 9.312, 12.037], [1.553, 7.498, 8.838], [9.752, 8.802, 6.07], [9.444, 0.815, 5.482], [1.853, 4.984, 5.505], [1.138, 4.165, 12.668], [10.398, 5.212, 10.054], [5.453, 6.792, 11.386], [0.683, 0.117, 11.8], [0.58, 2.682, 12.242], [5.886, 1.935, 13.468], [2.892, 1.608, 11.849], [0.121, 3.906, 9.075], [8.699, 10.322, 7.949], [7.554, 8.414, 9.229], [6.256, 5.525, 10.648], [5.027, 2.999, 12.609], [0.38, 6.603, 9.42], [1.359, 1.806, 9.748], [2.088, 3.343, 7.439], [0.562, 5.14, 11.522], [8.536, 9.71, 9.419], [4.76, 3.012, 9.159], [7.874, 3.248, 10.709], [5.83, 2.09, 9.964], [5.295, 6.881, 6.47], [7.692, 4.72, 13.742], [8.076, 0.17, 24.608], [7.748, 8.92, 22.795], [7.637, 3.687, 19.178], [2.133, 4.487, 15.787], [6.305, 7.457, 20.883], [10.516, 0.175, 24.557], [5.219, 8.927, 22.598], [4.984, 8.201, 16.478], [10.359, 1.86, 16.983], [1.385, 3.67, 23.083], [2.825, 3.669, 24.61], [5.266, 7.175, 24.557], [9.221, 5.421, 24.183], [5.817, 6.35, 18.426], [8.076, 3.67, 24.612], [2.498, 1.92, 22.796], [2.55, -0.011, 19.022], [7.538, 7.22, 19.288], [3.946, 0.322, 20.428], [10.35, 1.839, 20.396], [8.999, 2.278, 18.593], [2.826, 0.17, 24.61], [3.544, 0.762, 17.635], [3.784, 8.603, 19.145], [1.128, 0.007, 20.836], [7.748, 1.922, 22.796], [3.97, 5.42, 24.184], [3.971, 8.919, 24.183], [6.635, 3.672, 23.085], [6.367, 1.948, 18.801], [10.059, 5.495, 20.605], [10.238, 8.755, 20.562], [2.498, 8.92, 22.795], [3.598, 3.407, 15.336], [6.45, 0.237, 20.947], [8.872, 7.15, 20.956], [1.216, 3.622, 20.88], [3.006, 3.824, 17.909], [1.535, 9.099, 17.685], [2.531, 6.273, 16.748], [3.385, 5.869, 19.7], [7.877, 0.417, 18.63], [1.384, 0.171, 23.084], [9.222, 1.921, 24.185], [10.516, 3.676, 24.554], [10.47, 1.928, 22.599], [0.981, 7.213, 20.928], [8.076, 7.17, 24.609], [1.386, 7.171, 23.082], [9.221, 8.92, 24.184], [2.825, 7.169, 24.608], [10.47, 8.93, 22.598], [10.469, 5.429, 22.598], [5.272, 9.136, 20.496], [7.064, 8.795, 14.808], [7.826, 7.595, 17.074], [4.027, 6.96, 18.032], [2.498, 5.419, 22.795], [5.239, 1.94, 20.551], [6.635, 7.171, 23.084], [9.13, 0.169, 20.231], [6.635, 0.17, 23.083], [8.596, 5.477, 18.928], [7.748, 5.42, 22.797], [10.517, 7.176, 24.554], [0.855, 5.245, 19.048], [3.971, 1.92, 24.185], [5.22, 1.926, 22.601], [5.266, 3.675, 24.556], [5.266, 0.172, 24.556], [5.219, 5.429, 22.6], [1.217, 9.4, 15.929], [4.725, 9.056, 13.8], [6.706, 9.127, 18.844], [10.319, 6.521, 17.289], [8.378, 7.036, 13.694], [10.455, 8.217, 15.499], [7.964, 3.966, 15.352], [5.006, 2.133, 16.529], [9.17, 2.66, 15.442], [2.646, 8.986, 15.019], [7.034, 3.883, 16.991], [8.91, 5.497, 15.785], [2.524, 4.33, 19.521], [9.219, 0.134, 17.265], [6.669, 8.847, 16.536], [5.064, 0.774, 14.238], [0.899, 0.649, 15.664], [3.67, 3.167, 20.35], [6.568, 2.68, 14.742], [6.496, 3.559, 20.832], [6.614, 0.136, 16.816], [9.158, 3.612, 20.63], [1.02, 1.51, 18.734], [0.646, 3.686, 16.787], [1.262, 8.029, 11.866], [9.55, 8.106, 18.806]]}, "notes_on_the_results": {"known_limit": "Where our DFT code holds a lanthanide's 4f shell in the core, it uses pslibrary's PAW files with an added f projector. That projector was set by agreement with VASP, so a repeat in VASP isn't wholly independent. "}, "run_times": ["melt and quench of 2 cells with the learned potential PET-MAD, 64 runs (170 atoms): 2,576 to 5,684 s each on 4 vCPUs (AMD EPYC, Intel Xeon).", "r²SCAN relaxation in our DFT code, 128 runs (170 atoms): 158 to 1,750 s each on 16 vCPUs (AMD EPYC, Intel Xeon).", "HSE06 single point in our DFT code, 4 runs (170 atoms): 580 to 999 s each on 16 vCPUs (AMD EPYC, Intel Xeon)."]}